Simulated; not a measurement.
{"formula": "Pu3I7Br", "space_group": "P3m1", "property": "magnetic ground state among collinear orders", "method": {"name": "r²SCAN+rVV10", "program": "dft", "known_error": "On compounds of Ce, Yb and the actinides in our tests, it told rightly whether a magnet has a net moment or is an antiferromagnet in 29 of 41, and gave moments to 30 of 43 that have no magnetic order. Its competing phases and elements may have used any of our builds. Put on one zero, their energies agreed within 0.13 meV per atom in nine of ten, but about one magnetic run in fifty ended in another state."}, "notes": ["The moments are spins alone, and a site's is that within a sphere whose radius is about 0.4 of its atom's shortest bond.", "A label such as I2 counts that element's sites, in the structure's order.", "The polarisation is averaged over about 0.1 eV, and is negative since it favours the spin of the negative moments.", "A partly filled 5f shell has several states in r²SCAN, and a calculation can end in one that is up to 0.1 eV per atom above the lowest, with another gap and another ranking of the magnetic orders. In our tests, r²SCAN's volumes for metals with moments on plutonium ran from 6% too small to 10% too large. In our tests, r²SCAN put plutonium's dihalides, Pu₂Cl₅ and Pu₂Br₅ 50 to 150 meV per atom below mixtures of the metal and the trihalide. That is doubtful, since a study of the phase diagram of Pu and PuCl₃ found no lower chloride (Los Alamos report LADC-5728).", "The moments on plutonium are the spins alone, without the orbital moment, which opposes the spin and is usually as large or larger. The real moments on plutonium, and their order, may be quite different, and in many such metals they vanish. With five 5f electrons plutonium's real moment is about 1 μB at most, and with six it is zero, so a larger spin here doesn't mean a larger real moment.", "Without a U, r²SCAN+rVV10 can turn an insulating oxide or halide with moments into a metal.", "r²SCAN+rVV10 can give a metal moments that are too large, or that the real one lacks, and can choose the wrong order."], "caution": "Some of these results are doubtful; see the notes after them.", "structure": {"cell": {"a": 8.934, "c": 6.841}, "sites": [["Pu", "3d", 0.1688, 0.8312, 0], ["I", "1a", 0, 0, 0.2678], ["I", "3d", 0.4978, 0.5022, 0.2623], ["I", "3d", 0.8327, 0.1673, 0.7479], ["Br", "1b", "1/3", "2/3", 0.772]], "relaxed_in": "r²SCAN+rVV10", "starting_structure": "a calculated one from the Alexandria database"}, "values": {"magnetic_order": "ferrimagnetic", "kind_of_order_is_decided_in_this_method": false, "net_moment_μB_per_formula_unit": 0.01, "magnetisation_T": 0.0, "site_moments_μB": {"Pu": [5.11, -5.11, 5.09], "I2": [0.05, -0.05], "I3": [0.04, -0.04, 0.0], "Br": [0.04, -0.04]}, "spin_polarisation_at_fermi_level_percent": -4, "list_of_orders": [{"order": "the ground state's order (spins opposed in none of the Pu–Pu pairs at 4.42 Å, 2/3 at 4.52 Å and none at 6.82 Å)", "energy_meV_per_magnetic_atom": -12.8}, {"order": "spins opposed in 2/3 of the Pu–Pu pairs at 4.42 Å, none at 4.52 Å and none at 6.82 Å", "energy_meV_per_magnetic_atom": -11.4}, {"order": "spins opposed in 2/3 of the Pu–Pu pairs at 4.42 Å, none at 4.52 Å and all at 6.82 Å", "energy_meV_per_magnetic_atom": -10.9}, {"order": "spins opposed in none of the Pu–Pu pairs at 4.42 Å, 2/3 at 4.52 Å and all at 6.82 Å", "energy_meV_per_magnetic_atom": -8.1}, {"order": "parallel spins", "energy_meV_per_magnetic_atom": 0}]}, "ground_state": {"method": "r²SCAN+rVV10", "program": "dft", "energy_above_hull_meV_per_atom": 29}, "notes_on_the_results": {"notes": ["Another order lies about as low in the rougher runs, and the net moment is small, so the kind of order isn't decided.", "By their coarse meshes of k-points, the list's energies can be several meV off.", "Its opposed Pu moments are equal, as in an antiferromagnet, and it counts as ferrimagnetic only because the cell that was calculated lacks the symmetry that relates their sites in the structure that is given. Spins are parallel out to 4.41 Å, and opposed in 2/3 of the Pu–Pu pairs at 4.52 Å.", "This is the lowest state found from 13 collinear starts. The list's distances and energies, per Pu, are from rougher runs with fewer k-points, on the structure relaxed from parallel spins. With the two compared states relaxed and with the full k-points, this state lies 9.5 meV per Pu below parallel spins. The list leaves out further states, from −1.7 up.", "In its magnetic order, a distortion strains the crystal by up to 0.5% and shifts atoms by up to 0.03 Å, which is averaged out in the structure that is given.", "The ground state's Fermi level lies less than 0.1 eV above a gap of about 0.5 eV, with 2 electrons between them for every 22 atoms. The spin of the negative moments has a gap of 0.52 eV, with the Fermi level within 0.05 eV of its upper edge. Spin–orbit coupling, which is left out, splits the 5f bands of plutonium, and DFT can miss strong correlation in them, so the real states at the Fermi level may be quite different.", "A further run with spin–orbit coupling didn't finish."]}}